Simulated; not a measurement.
{"formula": "BaGeRuO5", "space_group": "C2/c", "property": "relaxed structure and formation energy", "method": {"name": "r²SCAN", "program": "dft", "known_error": "On oxides and halides in our tests, it missed measured formation enthalpies by 0.07 eV per atom and volumes by 1% on average. Its competing phases and elements may have used any of our builds. Put on one zero, their energies agreed within 0.13 meV per atom in nine of ten, but about one magnetic run in fifty ended in another state."}, "notes": ["A learned potential took the relaxation's first steps, and DFT finished it. No distortion of lower symmetry was looked for, except any that an order of spins or orbitals brings, so the crystal may be unstable against one.", "The hull is built from a list of measured and predicted phases of these elements, in the same method. Most of those were relaxed by a learned potential and then loosely by DFT, which in a few left the potential's cell as it was.", "In our tests the cohesive energies of 22 transition metals missed by 0.4 eV per atom on average, and a compound carries its elements' errors in proportion.", "A label such as O1 counts that element's sites, in the structure's order.", "Our list of phases has no other structure of this formula, so none was compared.", "Its gap is called direct or indirect in the zone of the magnetic cell, which is twice as large as the crystal's primitive cell and folds its bands.", "The calculation leaves out spin–orbit coupling, which is strong on Ru, and can change or remove the moments, and with them the order and any gap.", "r²SCAN can choose the wrong magnetic order, or give one to a crystal that really has none."], "caution": "Some of these results are doubtful; see the notes after them.", "structure": {"cell": {"a": 6.975, "b": 9.457, "c": 7.263, "beta": 113.86}, "sites": [["Ba", "4e", 0, 0.34, 0.25], ["Ge", "4e", 0, 0.6963, 0.25], ["Ru", "4a", 0, 0, 0], ["O", "4e", 0, 0.0458, 0.25], ["O", "8f", 0.0963, 0.2016, 0.6036], ["O", "8f", 0.1939, 0.4188, 0.916]], "relaxed_in": "r²SCAN", "before_relaxation": {"source": "a calculated one from the Alexandria database", "space_group": "C2/c", "cell": {"a": 7.065, "b": 9.599, "c": 7.308, "beta": 113.62}, "sites": [["Ba", "4e", 0, 0.3409, 0.25], ["Ge", "4e", 0, 0.6964, 0.25], ["Ru", "4a", 0, 0, 0], ["O", "4e", 0, 0.0369, 0.25], ["O", "8f", 0.0969, 0.2032, 0.6011], ["O", "8f", 0.192, 0.42, 0.9158]]}}, "values": {"formation_energy_eV_per_atom": -1.955, "energy_above_hull_meV_per_atom": 56, "cohesive_energy_eV_per_atom": 5.26, "band_gap_eV": 0.58, "gap_is_direct": true, "least_direct_gap_eV": 0.58, "density_g_per_cm3": 5.93, "volume_Å3_per_atom": 13.69, "magnetic_order": "antiferromagnetic", "kind_of_order_is_decided_in_this_method": true, "net_moment_μB_per_formula_unit": 0.0, "dimensions_of_bonding": 3, "is_polar": false, "nearest_neighbours_Å": {"Ge–O": 1.76, "Ru–O": 1.87, "Ba–O": 2.61}, "neighbours": {"Ba": "9 O (7 at 2.61 to 2.78 and 2 at 3.30 Å) [2 more O at 3.75 Å]", "Ge": "4 O (2 at 1.76 and 2 at 1.77 Å) [GeO₄ tetrahedron, angles 104 to 113°]", "Ru": "6 O (2 at 1.87, 2 at 2.06 and 2 at 2.11 Å) [RuO₆ octahedron, uneven bonds, angles 85 to 95°]", "O1": "2 Ru at 1.87 Å (153° apart) and 1 Ba at 2.78 Å", "O2": "1 Ge at 1.76 Å, 1 Ru at 2.06 Å (Ge–O–Ru 126°) and 2 Ba at 2.61 and 2.71 Å", "O3": "1 Ge at 1.77 Å, 1 Ru at 2.11 Å (Ge–O–Ru 145°) and 2 Ba at 2.68 and 3.30 Å"}, "shortest_distances_of_other_pairs_Å": {"Ba–Ge": 3.37, "Ge–Ru": 3.4, "Ba–Ru": 3.55, "Ru–Ru": 3.63}, "lowest_mixture_of_other_formulas": [{"formula": "BaGeO3", "space_group": "C2/c", "share_of_atoms": 0.625, "formation_energy_eV_per_atom": -2.502, "structure_is_from": "OQMD"}, {"formula": "RuO2", "space_group": "P4_2/mnm", "share_of_atoms": 0.375, "formation_energy_eV_per_atom": -1.193, "structure_is_from": "the Materials Project"}], "energy_above_that_mixture_meV_per_atom": 56}, "notes_on_the_results": {"notes": ["Through its 9 O, Ba shares edges with 4 Ba, 3 Ge and 4 Ru, and corners with 2 Ge and 2 Ru. Through its 4 O, Ge shares edges with 3 Ba, and corners with 2 Ba and 4 Ru. Through its 6 O, Ru shares edges with 4 Ba, and corners with 2 Ba, 4 Ge and 2 Ru (Ru–O–Ru 153°).", "The formation energy is relative to bcc Ba, diamond Ge, hcp Ru and O₂ molecules.", "Without a U, the gap in r²SCAN of a compound with moments on an open d shell can be several times too narrow."]}, "run_times": {"relaxation_and_ground_state": ["The learned potential PET-MAD, first guess at the structure, which DFT may not use (16 atoms): 11 s on 4 vCPUs (AMD EPYC).", "r²SCAN single point, 7 runs (16 atoms): from 16 s (144 k-points, light settings) to 20 s (160 k-points, light settings) on 4 vCPUs (AMD EPYC), summing to 2.1 min.", "r²SCAN single point, 24 runs: from 8 s (16 atoms, 180 k-points, light settings) to 52 s (64 atoms, 40 k-points, spin-polarised, light settings) on 16 vCPUs (AMD EPYC), summing to 8.8 min.", "r²SCAN relaxation, 10 runs: from 10 s (16 atoms, 84 k-points, 6 steps) to 46 s (32 atoms, 48 k-points, spin-polarised, 7 steps) on 16 vCPUs (AMD EPYC), summing to 4.2 min.", "r²SCAN single point, 2 runs (32 atoms, 90 k-points, spin-polarised, light settings): 12 to 13 min each on 16 vCPUs (AMD EPYC).", "r²SCAN single point with band energies, 2 runs (32 atoms, 90 k-points, spin-polarised): 24 s (bands at 5 k-points) and 66 s (bands at 123 k-points) on 16 vCPUs (AMD EPYC).", "Together these used 11 vCPU-hours."]}}